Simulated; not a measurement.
{"material": "amorphous Al₇₅Hf₂₅ oxynitride with 12% N", "family": "amorphous high-κ oxides", "design": {"base": "Al", "second": "Hf", "second_percent": 25, "third": null, "third_percent": 0, "fourth": null, "fourth_percent": 0, "nitrogen": 12}, "nominal_atomic_percent": {"Al": 29.61, "Hf": 9.87, "N": 7.26, "O": 53.26}, "method": "One cell of this glass, which learned potentials quenched from the melt and DFT then relaxed. One cell's values scatter about the glass's. Springs kept the hot anions from pairing. So fast a quench leaves more disorder than a real glass has, and the composition may really crystallise or unmix. VASP then calculated the cells in r²SCAN+rVV10 at one k-point, without spin. A cell counts as relaxed if no force is over 0.15 eV/Å. A learned potential proposes how the ions follow a strain or a field, and directions in which it slides are pinned. That can leave one cell's modulus a fifth too high. The moduli are Voigt's averages, an upper bound. Neighbours are counted within 1.32 times the cation's usual distance to its three nearest anions, and their means are over the cations. The mean bond length averages each kind of bond's median. The formation energy is from the elements' crystals and molecules, whose runs had their own cutoff and k-meshes, with no correction. The electrons' responses are plain r²SCAN's. The spectrum is of independent electrons on a finer mesh, with the empty bands raised by HSE06's shift. Tauc's line is fitted where α is 30,000 to 200,000 per cm, and no gap is given where it ends well below the cells' lowest transitions. The index is at 633 nm, from ε∞ in a finite field, with that spectrum's dispersion.", "check_against_measurements": {"summary": "Against measurements on dense films and bulk glasses of oxides and oxynitrides, this method's mean error, and its root-mean-square error in a change, were: density 1% low and 5% (45 cases); Young's modulus 18% low and 21% (29 cases); index 1% high and 3% (34 cases); dielectric constant κ 3% low and 37% (76 cases); Tauc gap 13% low and 23% (31 cases, and 1 with no value). Over amorphous materials of all sorts, they were 1% high and 2% for 50 bond lengths, and 1% high and 13% for 53 coordination numbers. No formation energy or thermal conductivity was compared.", "properties": {"density": {"bar": "met", "least_change_taken_as_resolved": "12%"}, "Young's modulus": {"bar": "missed, with an error in a change of 21% (23% among films), against a bar of 11% and 64% for predicting no change", "least_change_taken_as_resolved": "26%"}, "refractive index": {"bar": "missed, with an error in a change of 4.1% among films, against a bar of 3.5% and 19% for predicting no change", "least_change_taken_as_resolved": "7%"}, "dielectric constant κ": {"bar": "missed, with an error in a change of 37% (45% among films), against a bar of 15% and 90% for predicting no change", "least_change_taken_as_resolved": "57%"}, "Tauc gap": {"bar": "missed, with an error in a change of 23%, against a bar of 9% and 39% for predicting no change", "least_change_taken_as_resolved": "26%"}, "mean bond length": {"bar": "missed, with an error in a change of 2.7% among films, against a bar of 2% and 22% for predicting no change", "least_change_taken_as_resolved": "4%"}, "mean coordination number": {"bar": "missed, with an error in a change of 13% (15% among films), against a bar of 10% and 69% for predicting no change", "least_change_taken_as_resolved": "17%"}}}, "atoms_in_the_cell": {"Al": 29, "Hf": 10, "N": 7, "O": 53}, "density_g_per_cm3": 5.252, "youngs_modulus_gpa": 162.66, "mean_coordination": 4.872, "mean_bond_length_angstrom": 1.913, "formation_energy_ev_per_atom": -3.122, "static_dielectric_constant": 11.872, "refractive_index": 1.875, "tauc_gap_ev": 4.647, "bulk_modulus_gpa": 140.213, "shear_modulus_gpa": 62.243, "electronic_dielectric_constant": 3.428, "hse06_gap_between_levels_at_gamma_ev": 4.603, "failures": [], "structure_from_the_learned_potential": {"cubic_cell_side_angstrom": 10.354, "positions_angstrom": {"Al": [[9.089, 1.296, 5.836], [2.884, 7.366, 4.45], [8.208, 6.263, 8.715], [9.267, 4.367, 5.842], [4.316, 7.463, 2.05], [8.103, 0.747, 9.964], [1.27, 4.209, 7.708], [9.121, 8.207, 3.1], [6.585, 1.651, 4.816], [2.476, 7.811, 9.947], [0.345, 9.532, 8.217], [2.721, 4.721, 0.001], [3.824, 6.312, 7.642], [0.986, 6.642, 6.581], [4.704, 1.317, 2.878], [10.327, 9.398, 0.586], [7.015, 6.376, 4.414], [6.66, 3.019, 1.048], [3.782, 0.023, 0.377], [5.755, 4.889, 8.95], [0.177, 6.582, 0.759], [6.223, 4.48, 6.054], [0.754, 9.548, 5.307], [8.334, 3.115, 8.347], [1.692, 9.045, 2.335], [1.955, 2.111, 1.728], [6.6, 9.785, 1.793], [9.511, 3.807, 0.976], [5.465, 9.096, 4.712]], "Hf": [[2.963, 2.074, 5.323], [5.812, 0.885, 7.496], [7.129, 6.255, 1.254], [3.135, 9.235, 7.121], [8.177, 8.827, 6.416], [5.702, 8.61, 9.377], [1.233, 4.913, 3.489], [2.762, 1.834, 8.595], [4.268, 4.444, 3.093], [9.355, 1.201, 2.801]], "N": [[3.096, 8.72, 1.109], [7.89, 6.897, 2.943], [2.744, 3.84, 4.306], [0.136, 8.04, 1.852], [4.526, 0.131, 8.995], [3.807, 7.873, 8.682], [1.138, 8.427, 6.87]], "O": [[8.397, 9.754, 2.398], [3.625, 7.436, 6.09], [5.411, 2.91, 2.282], [6.701, 9.243, 7.828], [1.336, 6.389, 4.867], [1.835, 0.148, 8.363], [0.822, 8.458, 9.657], [2.703, 3.862, 1.577], [9.643, 10.286, 6.928], [4.873, 2.005, 4.532], [2.222, 5.657, 7.438], [0.123, 5.111, 1.694], [7.474, 1.578, 8.573], [5.62, 5.19, 4.47], [1.802, 6.238, 0.063], [0.765, 0.162, 1.776], [4.434, 8.155, 3.689], [4.123, 2.036, 7.133], [2.718, 1.424, 0.291], [1.853, 8.797, 4.024], [7.119, 9.752, 0.054], [7.919, 1.702, 1.138], [7.406, 0.459, 5.91], [5.194, 5.816, 1.751], [1.864, 3.604, 9.277], [9.432, 3.316, 9.666], [8.795, 7.477, 7.658], [4.829, 9.965, 6.097], [6.53, 6.598, 9.451], [6.473, 2.77, 6.283], [6.003, 3.443, 9.882], [0.194, 2.601, 1.9], [7.791, 5.279, 5.588], [5.85, 8.162, 1.283], [5.125, 0.454, 1.395], [3.028, 6.293, 2.943], [7.816, 4.315, 1.447], [10.118, 4.09, 4.405], [8.122, 2.085, 4.101], [10.249, 5.211, 7.069], [2.922, 1.353, 3.025], [4.065, 5.245, 9.382], [9.491, 8.592, 4.797], [6.058, 0.045, 3.578], [7.571, 4.698, 8.176], [8.948, 6.404, 10.305], [10.256, 0.74, 4.554], [9.14, 2.824, 6.745], [9.635, 10.345, 9.65], [6.718, 7.949, 5.241], [5.247, 5.301, 7.239], [1.719, 2.724, 6.918], [2.214, 0.26, 5.741]]}}, "structure_relaxed_by_dft": {"cubic_cell_side_angstrom": 10.356, "positions_angstrom": {"Al": [[9.087, 1.299, 5.823], [2.888, 7.365, 4.457], [8.203, 6.268, 8.717], [9.271, 4.369, 5.84], [4.319, 7.458, 2.053], [8.111, 0.752, 9.962], [1.275, 4.214, 7.709], [9.127, 8.204, 3.106], [6.592, 1.662, 4.818], [2.47, 7.813, 9.95], [0.339, 9.536, 8.221], [2.726, 4.729, 10.355], [3.823, 6.315, 7.648], [0.979, 6.654, 6.588], [4.713, 1.311, 2.878], [10.32, 9.384, 0.589], [7.018, 6.383, 4.423], [6.66, 3.008, 1.039], [3.781, 0.034, 0.376], [5.752, 4.884, 8.955], [0.174, 6.579, 0.758], [6.226, 4.485, 6.059], [0.761, 9.549, 5.308], [8.345, 3.114, 8.341], [1.695, 9.055, 2.338], [1.969, 2.133, 1.732], [6.604, 9.787, 1.792], [9.516, 3.799, 0.978], [5.469, 9.099, 4.712]], "Hf": [[2.968, 2.076, 5.331], [5.811, 0.899, 7.496], [7.132, 6.255, 1.252], [3.146, 9.247, 7.13], [8.181, 8.841, 6.427], [5.701, 8.617, 9.387], [1.234, 4.93, 3.485], [2.749, 1.838, 8.601], [4.281, 4.434, 3.097], [9.373, 1.185, 2.792]], "N": [[3.101, 8.73, 1.11], [7.897, 6.885, 2.942], [2.739, 3.84, 4.298], [0.147, 8.029, 1.863], [4.519, 0.133, 8.987], [3.799, 7.874, 8.693], [1.135, 8.443, 6.87]], "O": [[8.396, 9.745, 2.393], [3.625, 7.444, 6.096], [5.432, 2.903, 2.291], [6.698, 9.241, 7.833], [1.335, 6.395, 4.875], [1.829, 0.148, 8.357], [0.818, 8.456, 9.66], [2.721, 3.865, 1.57], [9.634, 10.299, 6.937], [4.877, 2.007, 4.533], [2.22, 5.663, 7.434], [0.119, 5.105, 1.684], [7.481, 1.579, 8.572], [5.623, 5.194, 4.475], [1.801, 6.24, 0.068], [0.742, 0.156, 1.788], [4.441, 8.148, 3.694], [4.122, 2.045, 7.14], [2.706, 1.427, 0.291], [1.861, 8.796, 4.025], [7.119, 9.763, 0.049], [7.928, 1.699, 1.143], [7.402, 0.459, 5.909], [5.188, 5.811, 1.749], [1.865, 3.617, 9.28], [9.435, 3.308, 9.67], [8.803, 7.475, 7.656], [4.834, 9.975, 6.092], [6.526, 6.603, 9.45], [6.469, 2.775, 6.287], [5.975, 3.425, 9.881], [0.206, 2.603, 1.902], [7.793, 5.285, 5.599], [5.853, 8.164, 1.285], [5.135, 0.459, 1.384], [3.031, 6.286, 2.955], [7.813, 4.312, 1.427], [10.119, 4.1, 4.397], [8.139, 2.069, 4.106], [10.251, 5.21, 7.073], [2.929, 1.34, 3.013], [4.068, 5.258, 9.387], [9.496, 8.595, 4.802], [6.055, 0.042, 3.571], [7.563, 4.694, 8.198], [8.941, 6.426, 10.312], [10.264, 0.73, 4.556], [9.136, 2.827, 6.739], [9.64, 10.345, 9.656], [6.727, 7.959, 5.245], [5.244, 5.304, 7.241], [1.716, 2.721, 6.923], [2.223, 0.255, 5.742]]}}, "run_times": ["melt and quench on the learned potential PET-MAD-S 1.6 (with VASP's single points, to correct its pressure), 6 runs (96 to 101 atoms): 5,967 to 6,623 s each on 4 vCPUs (AMD EPYC).", "r²SCAN+rVV10 relaxation in VASP, 6 runs (96 to 101 atoms): 205 to 444 s each on 16 vCPUs (AMD EPYC, Intel Xeon).", "r²SCAN response to a field in VASP, 4 runs (96 to 101 atoms): 708 to 1,719 s each on 16 vCPUs (AMD EPYC, Intel Xeon).", "r²SCAN+rVV10 force constants in VASP, 4 runs (96 to 101 atoms): 431 to 795 s each on 16 vCPUs (AMD EPYC, Intel Xeon).", "r²SCAN+rVV10 elastic constants in VASP, 6 runs (96 to 101 atoms): 631 to 938 s each on 16 vCPUs (AMD EPYC, Intel Xeon).", "HSE06 levels in VASP, 4 runs (96 to 101 atoms): 99 to 298 s each on 16 vCPUs (AMD EPYC, Intel Xeon).", "r²SCAN optical spectrum in VASP, 4 runs (96 to 101 atoms): 309 to 538 s each on 16 vCPUs (AMD EPYC, Intel Xeon)."]}